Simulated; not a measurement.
{"formula": "Nb8Fe2PdSb4", "space_group": "I-42m", "property": "magnetocrystalline anisotropy and orbital moments", "method": {"name": "r²SCAN with spin–orbit coupling, in the projected form, by second variation, summed by tetrahedra, without the spins' canting", "program": "dft", "known_error": "On 20 ferromagnetic metals in our tests, given their measured structures and orders, it had the measured easy direction for 16 and the anisotropy constant within a factor of two for 10, but another order can reverse its sign. r²SCAN has no unique form for spins that can tilt. On 60 random magnets with small cells, in the DFT code but with smearing, older PAW data and coarser k-meshes, the spin–orbit part in its multicollinear form, which we trust less, differed from the projected form's by a median of 21%, and had the other sign for 6."}, "notes": ["The anisotropy is for 0 K, and includes the dipolar energy. We haven't tested the orbital moments against measurements.", "The remaining notes are on the crystal's structure and ground state.", "r²SCAN puts the magnetic metals Cr, Fe and Co too low in energy beside many of their compounds, so one that has been made can seem unstable, most of all where that element is among its competing phases.", "r²SCAN can give a metal moments that are too large, or that the real one lacks, and can choose the wrong order."], "caution": "The crystal's structure or ground state is in some doubt; see the notes after the results.", "values": {"anisotropy_constant_MJ_per_m3": 1.37, "anisotropy_energy_meV_per_magnetic_atom": 1.2, "easy_axis": "c", "direction_is_clear_of_the_k_point_error": true, "orbital_moments_μB": {"spins along c": {"Fe": 0.071}, "spins along a": {"Fe": 0.053}}}, "structure": {"cell": {"a": 10.552, "c": 4.961}, "sites": [["Nb", "16j", 0.0819, 0.2944, 0.2432], ["Fe", "4c", 0, 0.5, 0], ["Pd", "2a", 0, 0, 0], ["Sb", "8i", 0.1508, 0.1508, 0.7255]], "relaxed_in": "r²SCAN", "starting_structure": "a calculated one from the Alexandria database"}, "ground_state": {"method": "r²SCAN", "program": "dft", "energy_above_hull_meV_per_atom": 56, "magnetic_order": "antiferromagnetic"}, "notes_on_the_results": {"notes": ["In the calculated order, spins are opposed in all of the Fe–Fe pairs at 2.48 Å. The real crystal's pattern can be another.", "Spin–orbit coupling is added to the collinear state by second variation. In r²SCAN the spin moments within atomic spheres are Fe ±2.48 μB.", "The easy axis is c. Spins at right angles to it, along a, cost 1.18 meV per magnetic atom more, so K = 1.37 MJ/m³, to within about 0.10 from the k-points and how they are summed.", "In meV per magnetic atom, the energy along a less that along c is made of +1.19 from spin–orbit coupling in second variation with smearing, +0.05 from removing the smearing and −0.06 from the dipolar fields between the atoms (without a sample's shape). Half the change in each element's spin–orbit energy is Nb +0.88, Fe +0.36, Pd −0.05, Sb +0.00. That splits what two elements cause together equally between them, and would add up to the first part if second order were exact.", "Orbital moments are means over a site's atoms, projected on orthogonalised (Löwdin) atomic orbitals, in second variation, and positive where parallel to the atom's spin.", "The dipolar part is summed over the spin density of the run without spin–orbit coupling. It leaves out each atom's field on itself, taking an atom to be all the points that lie nearest to it.", "In its projected form, r²SCAN sees the spin density only along the direction that is being tested, so a tilt of the spins away from that direction has no exchange field. Symmetry lets the spins cant when they lie along some of these directions. The projected form leaves out the energy of that canting, which can exceed the whole anisotropy, and reverse its sign.", "The finest k-mesh has 1,536 points. The directions' energies are summed on it by tetrahedra, which have no smearing but converge more slowly with the k-mesh. The density, the spin and orbital moments and the elements' shares have a Gaussian smearing of 0.1 eV. The PAW data and the cutoff, of 561 eV, are the defaults of the DFT code.", "The remaining notes are on the crystal's structure and ground state.", "Against the structure on which the magnetic orders were first compared, the lowest one's relaxation strains the crystal by up to 1.4%."]}, "run_times": {"this_property": ["r²SCAN single point (15 atoms, 192 k-points, spin-polarised): 59 s on 8 vCPUs (Intel Xeon).", "NumPy and SciPy, dipolar sum over the spin density: 11 s on 8 vCPUs (Intel Xeon).", "r²SCAN single point with force-theorem magnetic anisotropy, continued from the converged state (15 atoms, 192 k-points, 1,536-point k-mesh for the non-self-consistent bands, spin-polarised): 9.3 min on 8 vCPUs (Intel Xeon).", "Together these used 84 vCPU-minutes."]}}